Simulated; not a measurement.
{"formula": "Ag3PoF7", "space_group": "Cm", "property": "orbital make-up of the electronic states", "method": {"name": "r²SCAN, with Löwdin's projections of the states", "program": "our DFT code", "known_error": "In our tests on 61 crystals, our DFT code and VASP agreed within 0.05 eV on a centre and 1 point on a share nine times in ten, but another choice of orbitals often changes a share by 10 to 60% of itself, and typically moves a centre by 0.1 eV, or by 0.3 for an early metal's d and 0.7 for a metal's p."}, "notes": ["Our DFT code projects the states on free atoms' orbitals, made orthogonal by Löwdin's method, and our own script averages over energy, so counts and shares are approximate.", "A shell's centre is the mean energy of the middle 80% of its filled states, over all its element's atoms, and its marks are the means around their 10% and 90% points. Its count includes its share of the bonds, so a formally empty shell has one too.", "What a shell has below the lowest energy that is counted, as in the 2s bands of N, O and F, is left out, so its count can be short.", "Energies are from the valence-band top, and states are counted down to −12 eV. A shell may have gaps between its marks, so its centre is a mean and needn't be a level. Weight in a distant band can pull a mark far out, and the centre too.", "The shares of the highest filled and the lowest empty state are means over any states that are degenerate with them. Those within 0.3 eV can differ, since a flatter band nearby can outweigh that state.", "These states are calculated without spin–orbit coupling, which would split Po 6p.", "The remaining notes are on the crystal's structure and ground state.", "Nearly all the compounds of Po from which the hull is built are copies of like elements' compounds, so a missing competing phase is likelier than usual.", "Without spin–orbit coupling, the gap in r²SCAN of a compound of Pb, Bi or Po can be far wider than the real one, as it is in PbTe and Bi₂Te₃.", "With spin–orbit coupling a gap in r²SCAN is usually too narrow, so it needn't be nearer the real one than the gap without."], "caution": "Some of these results are doubtful; see the notes after them.", "structure": {"cell": {"a": 7.769, "b": 7.873, "c": 6.412, "beta": 119.89}, "sites": [["Ag", "2a", 0, 0, 0], ["Ag", "4b", -0.0246, 0.2131, 0.3699], ["Po", "2a", 0.4283, 0, 0.871], ["F", "2a", 0.0941, 0, 0.6894], ["F", "2a", 0.3548, 0, 0.1741], ["F", "2a", 0.6621, 0, 0.7876], ["F", "4b", 0.1233, 0.3017, 0.1154], ["F", "4b", 0.3324, 0.204, 0.6157]], "relaxed_in": "r²SCAN", "starting_structure": "a guess, made by putting other elements into another crystal's structure, with its cell estimated from like compounds, by learned potentials and a fit to DFT's volumes"}, "values": {"filled_shells": {"Ag 4d": {"electrons_per_atom": 9.9, "centre_eV": -0.98, "lower_mark_eV": -2.7, "upper_mark_eV": -0.2}, "Po 6p": {"electrons_per_atom": 1.3, "centre_eV": -5.88, "lower_mark_eV": -6.2, "upper_mark_eV": -3.6}, "F 2p": {"electrons_per_atom": 5.6, "centre_eV": -3.85, "lower_mark_eV": -5.5, "upper_mark_eV": -1.9}}, "shares_within_0.3_eV_of_the_valence_band_top_percent": {"Ag 4d": 79, "F 2p": 20, "the rest": 1}, "shares_within_0.3_eV_of_the_conduction_band_bottom_percent": {"F 2p": 14, "Ag 4d": 6, "Po 6p": 5, "the rest": 74}, "shares_of_the_highest_filled_state_percent": {"Ag 4d": 76, "F 2p": 23, "the rest": 1}, "shares_of_the_lowest_empty_state_percent": {"F 2p": 13, "Po 6p": 10, "Ag 4d": 5, "the rest": 72}}, "ground_state": {"method": "r²SCAN", "program": "our DFT code", "energy_above_hull_meV_per_atom": 0, "magnetic_order": "none"}, "notes_on_the_results": {"notes": ["The rest of the states lies in shells that aren't named, such as most elements' outer s, or in no orbital, as between the atoms. At the conduction-band bottom it is so large that the named shells are a poor description. Most metals' empty p shells aren't projected on, so their neighbours' counts and shares take in part of that weight.", "The remaining notes are on the crystal's structure and ground state.", "The crystal's relaxation moved far from the starting structure."]}, "run_times": {"this_property": ["Our DFT code, r²SCAN single point with density of states (11 atoms, 5×5×5 k-mesh, 1,210-point k-mesh for the density of states): 35 s on 16 vCPUs (AMD EPYC)."]}}